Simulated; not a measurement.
{"material": "amorphous Al₂O₃ on monolayer WSe₂", "family": "amorphous insulators on monolayer channels", "design": {"channel": "WSe2", "host": "Al", "guest": null, "share": 0.4, "nitrogen": 0}, "what": "one periodic stack of amorphous Al₂O₃ and monolayer WSe₂, with two interfaces", "formula": "Al58W12H8O91Se24", "method": "A stack is periodic, with one perfect trigonal prismatic sheet of 12 formula units between the two faces of a film of the insulator. The film was melted and quenched alone by the learned potential PET-MAD, with every mass set to 25 u, and four hydrogens on each face, which extra anions balance (two H₂O in an oxide). Restraints kept it within 21 Å, the anions apart, and each hydrogen on an anion near its face. That potential, with D3's dispersion, laid the sheet on the film and set the stack's height. Then r²SCAN+rVV10 relaxed its atoms for up to about eight steps at Γ, and r²SCAN at one other k-point lined up the sheet and the film's middle by the potentials at their atoms. The insulator's edges are medians over 6 cells of the glass alone, which PET-MAD quenched and r²SCAN relaxed. They are from PBE0 with 1/ε∞ of exact exchange, in one snapshot of PET-MAD's zero-point and 300 K vibrations. The sheet is cut from the 2H crystal, as r²SCAN+rVV10 relaxes that. Its edges are the free sheet's in HSE06, each moved as spin–orbit coupling moves r²SCAN's. The code is our DFT code, but for the crystal, the spin–orbit shifts and the glass's ε∞, which are VASP's.", "check_against_measurements": {"summary": "This method failed its check, against 20 barriers for holes by photoemission on MoS₂ and WS₂ of one or more layers. A change of insulator was 1.31 eV off (root mean square), where 0.5 was allowed and predicting no change gives 1.28. The values were 1.0 eV off, and the worst, one each of TiO₂ and ZnO, 2.5 eV. Three changes of channel on silica were 0.95 eV off, against 0.57. Six conduction edges by internal photoemission were from 0.4 eV too low to 1.4 eV too high. These figures are from before hydrogen was tethered to the anions in the melt. The channel's gap, which the barrier for electrons subtracts, is unchecked, as are the density, the permittivity and the bonds.", "properties": {}}, "caveats": ["The barriers rest on the dipoles of the film's faces, which the potential and the assumed amount of hydrogen set, and the standard errors leave that out. The potential feels no long-range field, and nothing keeps a film unpolarised. So a stack's barriers are for the film's middle, between faces whose own can differ by 2 eV. An insulator that is grown on a sheet may meet it quite differently, and its screening of the sheet's gap isn't included.", "A stack has a gap if r²SCAN gives it over 0.3 eV at its one k-point. The others are averaged in, and the mean is unsound if they are the majority.", "By our own rule, a cell is partly crystallised if its cations' strongest Bragg peak is over half a perfect crystal's. Glassy ones have 0.15 to 0.4 of it, and some lie between.", "The hybrid's gaps of these glasses can miss those of real films by about 2 eV either way. Silica's is 9.9 eV against a measured 8.9 (Afanas'ev and Stesmans, 2000).", "The quick quench leaves defects in some films, such as molecules of water, or silicon with under four anions."], "this_stack": {"electron_barrier_ev": 2.002, "hole_barrier_ev": 3.485, "r2scan_gap_at_one_k_point_ev": 2.283}, "mean_of_all_stacks": {"electron_barrier_ev": 1.333, "hole_barrier_ev": 4.154, "percent_with_a_gap": 100.0}, "partly_crystallised": false, "strongest_bragg_peak_of_the_cations": 0.201, "closest_pair_across_without_hydrogen": {"atoms": "Se–O", "angstrom": 3.05}, "hydrogens_on_no_anion": 0, "quench_ps": 14.7, "structure_from_learned_potential": {"lattice_angstrom": [[11.424, 0.0, 0.0], [-5.712, 9.894, 0.0], [0.0, 0.0, 25.279]], "sites_fractional": [["W", 0.1603, 0.6659, 0.074], ["Se", 0.8266, 0.3326, 0.0081], ["Se", 0.827, 0.3324, 0.14], ["W", 0.3267, 0.9989, 0.0746], ["Se", 0.9936, 0.6661, 0.0084], ["Se", 0.9941, 0.6662, 0.1402], ["W", 0.1575, 0.1638, 0.0737], ["Se", 0.8274, 0.833, 0.0084], ["Se", 0.827, 0.8332, 0.1402], ["W", 0.3267, 0.5023, 0.0736], ["Se", 0.9927, 0.1655, 0.0078], ["Se", 0.9935, 0.1665, 0.1398], ["W", 0.4937, 0.8329, 0.0739], ["Se", 0.1597, 0.4996, 0.0076], ["Se", 0.1602, 0.4995, 0.1398], ["W", 0.4959, 0.3331, 0.074], ["Se", 0.1604, 0.9983, 0.0084], ["Se", 0.1604, 0.9995, 0.14], ["W", 0.6606, 0.6668, 0.0744], ["Se", 0.3263, 0.3327, 0.0095], ["Se", 0.3267, 0.3333, 0.1372], ["W", 0.8269, 0.9996, 0.074], ["Se", 0.4949, 0.667, 0.0079], ["Se", 0.493, 0.6664, 0.1397], ["W", 0.6604, 0.1662, 0.074], ["Se", 0.327, 0.8332, 0.0083], ["Se", 0.3271, 0.832, 0.14], ["W", 0.8279, 0.4993, 0.0745], ["Se", 0.4925, 0.1651, 0.0086], ["Se", 0.494, 0.1665, 0.1401], ["W", 0.9936, 0.8327, 0.0743], ["Se", 0.6628, 0.5009, 0.0091], ["Se", 0.6605, 0.4996, 0.1401], ["W", 0.9935, 0.333, 0.0738], ["Se", 0.6606, 0.0001, 0.008], ["Se", 0.6601, 0.9995, 0.1398], ["O", 0.1591, 0.7201, 0.4851], ["O", 0.0117, 0.8503, 0.6738], ["Al", 0.5623, 0.2572, 0.7646], ["O", 0.9869, 0.1978, 0.4442], ["O", 0.4548, 0.0563, 0.4273], ["Al", 0.3476, 0.1248, 0.4508], ["O", 0.2517, 0.6071, 0.6128], ["Al", 0.4954, 0.9561, 0.4674], ["O", 0.44, 0.0824, 0.7697], ["Al", 0.3423, 0.3168, 0.5519], ["O", 0.6009, 0.8655, 0.68], ["Al", 0.4813, 0.2304, 0.8775], ["Al", 0.8446, 0.349, 0.3382], ["O", 0.9911, 0.441, 0.5995], ["Al", 0.9411, 0.9412, 0.3027], ["O", 0.5145, 0.3255, 0.8162], ["O", 0.9229, 0.6485, 0.4175], ["Al", 0.1508, 0.4495, 0.7458], ["Al", 0.9221, 0.9223, 0.7104], ["O", 0.8826, 0.013, 0.5277], ["O", 0.9325, 0.6172, 0.7765], ["O", 0.8409, 0.7627, 0.319], ["O", 0.5733, 0.6198, 0.2605], ["O", 0.9153, 0.635, 0.598], ["Al", 0.1287, 0.1697, 0.7493], ["O", 0.5995, 0.8013, 0.3418], ["Al", 0.9519, 0.3904, 0.5339], ["O", 0.174, 0.8272, 0.5908], ["Al", 0.2408, 0.8688, 0.5245], ["Al", 0.9925, 0.8209, 0.6016], ["O", 0.3173, 0.0858, 0.8696], ["O", 0.678, 0.9877, 0.5938], ["O", 0.8019, 0.0522, 0.3882], ["Al", 0.2447, 0.4001, 0.8385], ["O", 0.6635, 0.7851, 0.4972], ["O", 0.5007, 0.437, 0.3438], ["Al", 0.961, 0.1567, 0.6718], ["Al", 0.8408, 0.3162, 0.718], ["Al", 0.8332, 0.8429, 0.5079], ["Al", 0.0427, 0.7619, 0.7315], ["O", 0.1982, 0.5217, 0.4202], ["Al", 0.2213, 0.735, 0.6358], ["O", 0.1112, 0.4338, 0.5093], ["Al", 0.9483, 0.0476, 0.4102], ["O", 0.0271, 0.9815, 0.893], ["O", 0.0986, 0.9831, 0.2744], ["O", 0.2074, 0.5296, 0.8216], ["O", 0.797, 0.485, 0.3386], ["Al", 0.3749, 0.636, 0.7989], ["O", 0.9614, 0.7833, 0.5156], ["O", 0.3096, 0.9766, 0.3153], ["Al", 0.6833, 0.7551, 0.297], ["O", 0.81, 0.4275, 0.6781], ["O", 0.8531, 0.9641, 0.6562], ["O", 0.424, 0.5262, 0.8324], ["O", 0.0247, 0.4553, 0.3252], ["O", 0.4743, 0.8006, 0.7809], ["Al", 0.1467, 0.3241, 0.4663], ["O", 0.9799, 0.407, 0.7626], ["O", 0.3673, 0.6418, 0.5134], ["Al", 0.9095, 0.6662, 0.3478], ["O", 0.329, 0.5114, 0.3333], ["Al", 0.5505, 0.4853, 0.8443], ["O", 0.4254, 0.2737, 0.4915], ["O", 0.9298, 0.9037, 0.4429], ["Al", 0.1928, 0.0356, 0.343], ["O", 0.6317, 0.478, 0.6171], ["O", 0.7026, 0.5953, 0.7248], ["O", 0.8885, 0.4839, 0.5007], ["Al", 0.7543, 0.0565, 0.5343], ["Al", 0.8183, 0.1773, 0.4421], ["Al", 0.0377, 0.1183, 0.5578], ["O", 0.7348, 0.3145, 0.7715], ["O", 0.2843, 0.7196, 0.3426], ["O", 0.1801, 0.0923, 0.796], ["O", 0.7958, 0.7782, 0.5841], ["Al", 0.6511, 0.0343, 0.6582], ["O", 0.54, 0.981, 0.3405], ["O", 0.4125, 0.9346, 0.5259], ["Al", 0.4594, 0.8097, 0.3624], ["O", 0.3039, 0.055, 0.6767], ["Al", 0.1984, 0.8095, 0.3335], ["O", 0.1395, 0.1597, 0.6801], ["O", 0.926, 0.828, 0.7644], ["O", 0.8632, 0.4313, 0.87], ["Al", 0.366, 0.9696, 0.7134], ["O", 0.8009, 0.1912, 0.303], ["Al", 0.6328, 0.5979, 0.5752], ["Al", 0.4624, 0.0857, 0.356], ["O", 0.3195, 0.3306, 0.2586], ["O", 0.8378, 0.2292, 0.5162], ["Al", 0.2812, 0.0171, 0.8022], ["O", 0.1766, 0.2316, 0.5195], ["O", 0.6051, 0.1953, 0.8924], ["O", 0.5478, 0.6831, 0.6045], ["O", 0.2144, 0.2771, 0.8834], ["O", 0.5343, 0.0888, 0.6666], ["O", 0.1071, 0.8627, 0.3765], ["O", 0.5372, 0.3109, 0.7021], ["O", 0.0788, 0.6584, 0.681], ["O", 0.2092, 0.8757, 0.759], ["Al", 0.6739, 0.4714, 0.6807], ["O", 0.4996, 0.5544, 0.4366], ["Al", 0.5527, 0.4534, 0.4788], ["Al", 0.9481, 0.5367, 0.6406], ["O", 0.6027, 0.2404, 0.338], ["O", 0.3515, 0.8272, 0.6818], ["Al", 0.4612, 0.1915, 0.6507], ["Al", 0.1291, 0.4038, 0.6186], ["Al", 0.1898, 0.5327, 0.3526], ["Al", 0.3822, 0.4472, 0.3888], ["Al", 0.8877, 0.4575, 0.8031], ["Al", 0.4472, 0.762, 0.7132], ["O", 0.3318, 0.1476, 0.3811], ["O", 0.2533, 0.3169, 0.4204], ["Al", 0.0441, 0.8302, 0.4477], ["Al", 0.1703, 0.1143, 0.8674], ["O", 0.6509, 0.4213, 0.4283], ["O", 0.2051, 0.9721, 0.478], ["O", 0.1908, 0.3288, 0.775], ["O", 0.4986, 0.385, 0.9063], ["Al", 0.8697, 0.6098, 0.5318], ["Al", 0.2127, 0.6021, 0.4807], ["O", 0.0754, 0.3574, 0.6852], ["Al", 0.4342, 0.4806, 0.2872], ["O", 0.8052, 0.1691, 0.6837], ["Al", 0.696, 0.8452, 0.6222], ["O", 0.7068, 0.566, 0.515], ["O", 0.2796, 0.4085, 0.5963], ["O", 0.3216, 0.5878, 0.7289], ["Al", 0.6187, 0.3898, 0.3592], ["O", 0.4594, 0.8014, 0.4319], ["O", 0.0093, 0.2165, 0.6034], ["Al", 0.7074, 0.0046, 0.3298], ["O", 0.0439, 0.6825, 0.3042], ["Al", 0.8247, 0.471, 0.4353], ["Al", 0.2032, 0.0898, 0.6366], ["Al", 0.8007, 0.6619, 0.7805], ["O", 0.833, 0.3257, 0.4093], ["O", 0.7944, 0.9431, 0.2831], ["O", 0.9537, 0.0794, 0.7409], ["Al", 0.5079, 0.696, 0.4697], ["O", 0.0404, 0.0532, 0.3534], ["Al", 0.3803, 0.5836, 0.5785], ["O", 0.7123, 0.6109, 0.8385], ["O", 0.6702, 0.0365, 0.4735], ["O", 0.081, 0.004, 0.5875], ["O", 0.4735, 0.4877, 0.5375], ["O", 0.358, 0.2106, 0.6016], ["H", 0.1301, 0.9671, 0.2412], ["H", 0.876, 0.2043, 0.2813], ["H", 0.0357, 0.5888, 0.3033], ["H", 0.332, 0.3024, 0.2244], ["H", 0.4284, 0.3817, 0.9289], ["H", 0.6977, 0.2681, 0.8878], ["H", 0.8851, 0.5059, 0.8932], ["H", 0.9591, 0.9175, 0.8695]]}, "structure_after_r2scan": {"lattice_angstrom": [[11.424, 0.0, 0.0], [-5.712, 9.894, 0.0], [0.0, 0.0, 25.279]], "sites_fractional": [["W", 0.1747, 0.7385, 0.0797], ["Se", 0.8412, 0.404, 0.0138], ["Se", 0.8421, 0.4055, 0.1462], ["W", 0.3414, 0.0709, 0.0804], ["Se", 0.0082, 0.7384, 0.0133], ["Se", 0.008, 0.7383, 0.1457], ["W", 0.175, 0.2393, 0.08], ["Se", 0.8414, 0.9049, 0.0137], ["Se", 0.842, 0.904, 0.1459], ["W", 0.342, 0.5736, 0.0795], ["Se", 0.008, 0.2378, 0.0138], ["Se", 0.0084, 0.2384, 0.1464], ["W", 0.5089, 0.9056, 0.08], ["Se", 0.1741, 0.5716, 0.0136], ["Se", 0.175, 0.5722, 0.1459], ["W", 0.5084, 0.4059, 0.08], ["Se", 0.1761, 0.0728, 0.0139], ["Se", 0.1747, 0.0719, 0.1456], ["W", 0.675, 0.7378, 0.08], ["Se", 0.3413, 0.4059, 0.014], ["Se", 0.3417, 0.4082, 0.1453], ["W", 0.8416, 0.0714, 0.0802], ["Se", 0.5094, 0.7397, 0.0136], ["Se", 0.5086, 0.7389, 0.146], ["W", 0.6756, 0.2378, 0.0803], ["Se", 0.3419, 0.9055, 0.0138], ["Se", 0.3414, 0.9041, 0.1462], ["W", 0.8415, 0.5715, 0.0796], ["Se", 0.5081, 0.2373, 0.0151], ["Se", 0.5085, 0.2386, 0.1462], ["W", 0.0083, 0.9048, 0.0794], ["Se", 0.6748, 0.5715, 0.0136], ["Se", 0.6757, 0.5714, 0.146], ["W", 0.0082, 0.4047, 0.08], ["Se", 0.6757, 0.0721, 0.0138], ["Se", 0.6751, 0.0712, 0.1465], ["O", 0.1597, 0.6983, 0.4811], ["O", 0.0118, 0.8316, 0.6725], ["Al", 0.5612, 0.2403, 0.7646], ["O", 0.9783, 0.1714, 0.4417], ["O", 0.4502, 0.0465, 0.4253], ["Al", 0.3386, 0.1078, 0.4492], ["O", 0.2541, 0.5906, 0.6128], ["Al", 0.4925, 0.9494, 0.4662], ["O", 0.4383, 0.0655, 0.7695], ["Al", 0.34, 0.2973, 0.5508], ["O", 0.5975, 0.8467, 0.6784], ["Al", 0.4819, 0.2165, 0.8794], ["Al", 0.8438, 0.3395, 0.3372], ["O", 0.9981, 0.4277, 0.5943], ["Al", 0.9269, 0.9236, 0.2992], ["O", 0.516, 0.3088, 0.817], ["O", 0.9153, 0.6327, 0.4156], ["Al", 0.1487, 0.4317, 0.7463], ["Al", 0.9214, 0.903, 0.7092], ["O", 0.8815, 0.9952, 0.5277], ["O", 0.9326, 0.5988, 0.7754], ["O", 0.8281, 0.7459, 0.3168], ["O", 0.5618, 0.5992, 0.2578], ["O", 0.9116, 0.615, 0.5962], ["Al", 0.1259, 0.1491, 0.7502], ["O", 0.5828, 0.781, 0.3398], ["Al", 0.9574, 0.3808, 0.5281], ["O", 0.1694, 0.8046, 0.5882], ["Al", 0.2335, 0.8463, 0.521], ["Al", 0.9937, 0.8014, 0.6004], ["O", 0.3193, 0.0708, 0.87], ["O", 0.6789, 0.9726, 0.5929], ["O", 0.7874, 0.033, 0.3866], ["Al", 0.2437, 0.3824, 0.838], ["O", 0.6615, 0.7797, 0.4974], ["O", 0.4935, 0.4328, 0.3461], ["Al", 0.9584, 0.1371, 0.6724], ["Al", 0.8422, 0.2989, 0.7175], ["Al", 0.8282, 0.8239, 0.5079], ["Al", 0.0415, 0.7431, 0.7305], ["O", 0.2524, 0.5412, 0.41], ["Al", 0.2209, 0.7174, 0.6342], ["O", 0.1079, 0.4176, 0.495], ["Al", 0.9297, 0.0203, 0.4076], ["O", 0.0367, 0.962, 0.8986], ["O", 0.085, 0.9657, 0.2722], ["O", 0.2066, 0.5118, 0.8206], ["O", 0.79, 0.4695, 0.3383], ["Al", 0.3739, 0.6188, 0.798], ["O", 0.959, 0.7658, 0.514], ["O", 0.2989, 0.9649, 0.3121], ["Al", 0.6675, 0.7349, 0.2953], ["O", 0.8111, 0.4068, 0.6751], ["O", 0.8513, 0.9444, 0.6554], ["O", 0.423, 0.5084, 0.831], ["O", 0.0217, 0.4448, 0.3258], ["O", 0.4717, 0.7832, 0.7791], ["Al", 0.1372, 0.2873, 0.4667], ["O", 0.9782, 0.3879, 0.7634], ["O", 0.3676, 0.6284, 0.5121], ["Al", 0.9018, 0.6534, 0.3456], ["O", 0.309, 0.4798, 0.3222], ["Al", 0.55, 0.4689, 0.8445], ["O", 0.4184, 0.2568, 0.4904], ["O", 0.9171, 0.8806, 0.4413], ["Al", 0.1799, 0.0199, 0.3402], ["O", 0.63, 0.4568, 0.6154], ["O", 0.706, 0.5768, 0.7223], ["O", 0.8812, 0.4664, 0.4984], ["Al", 0.7547, 0.0414, 0.5331], ["Al", 0.8141, 0.1623, 0.4406], ["Al", 0.0328, 0.0964, 0.5598], ["O", 0.734, 0.2986, 0.77], ["O", 0.2782, 0.711, 0.336], ["O", 0.1768, 0.0724, 0.7975], ["O", 0.7933, 0.7594, 0.5829], ["Al", 0.6499, 0.0166, 0.6575], ["O", 0.5305, 0.9688, 0.3385], ["O", 0.4062, 0.9231, 0.5241], ["Al", 0.4492, 0.7986, 0.3613], ["O", 0.3033, 0.0363, 0.676], ["Al", 0.1885, 0.797, 0.3275], ["O", 0.1394, 0.1422, 0.6808], ["O", 0.9254, 0.809, 0.7628], ["O", 0.8601, 0.4145, 0.8699], ["Al", 0.3636, 0.9512, 0.7137], ["O", 0.7925, 0.18, 0.3022], ["Al", 0.6291, 0.5779, 0.5746], ["Al", 0.4498, 0.0729, 0.3535], ["O", 0.3397, 0.2962, 0.255], ["O", 0.8458, 0.2154, 0.515], ["Al", 0.2802, 0.9992, 0.8031], ["O", 0.1702, 0.2061, 0.5201], ["O", 0.6025, 0.1796, 0.8972], ["O", 0.5458, 0.6639, 0.6036], ["O", 0.2155, 0.2609, 0.8834], ["O", 0.5335, 0.0712, 0.6657], ["O", 0.0937, 0.8431, 0.3722], ["O", 0.5365, 0.2928, 0.7016], ["O", 0.0771, 0.6392, 0.6788], ["O", 0.2079, 0.8585, 0.7589], ["Al", 0.6746, 0.451, 0.6788], ["O", 0.4977, 0.5469, 0.4362], ["Al", 0.5447, 0.4396, 0.4763], ["Al", 0.949, 0.5172, 0.6374], ["O", 0.5836, 0.2279, 0.3345], ["O", 0.3486, 0.8099, 0.6811], ["Al", 0.4599, 0.1729, 0.65], ["Al", 0.1277, 0.3856, 0.6191], ["Al", 0.192, 0.5255, 0.3449], ["Al", 0.3667, 0.4522, 0.3886], ["Al", 0.8861, 0.4395, 0.8031], ["Al", 0.4434, 0.7425, 0.7116], ["O", 0.3145, 0.1269, 0.3807], ["O", 0.252, 0.3087, 0.4202], ["Al", 0.0347, 0.8129, 0.4443], ["Al", 0.1715, 0.0967, 0.8695], ["O", 0.6431, 0.4053, 0.4271], ["O", 0.1965, 0.95, 0.4746], ["O", 0.1866, 0.309, 0.7748], ["O", 0.4983, 0.3726, 0.9072], ["Al", 0.8637, 0.5922, 0.5301], ["Al", 0.2227, 0.5888, 0.4732], ["O", 0.071, 0.3412, 0.6852], ["Al", 0.4278, 0.4538, 0.2848], ["O", 0.8035, 0.1497, 0.6841], ["Al", 0.6939, 0.827, 0.6208], ["O", 0.7022, 0.5537, 0.5127], ["O", 0.2735, 0.3893, 0.5933], ["O", 0.3192, 0.5686, 0.7282], ["Al", 0.6071, 0.3775, 0.358], ["O", 0.4593, 0.7972, 0.4311], ["O", 0.0082, 0.1975, 0.6046], ["Al", 0.6959, 0.9908, 0.3273], ["O", 0.0326, 0.6692, 0.2992], ["Al", 0.8163, 0.455, 0.433], ["Al", 0.2021, 0.0718, 0.637], ["Al", 0.8005, 0.6436, 0.779], ["O", 0.8272, 0.3099, 0.4078], ["O", 0.7789, 0.9254, 0.2815], ["O", 0.9517, 0.0595, 0.7403], ["Al", 0.5088, 0.6905, 0.468], ["O", 0.0244, 0.0313, 0.3514], ["Al", 0.3788, 0.5653, 0.5763], ["O", 0.7113, 0.594, 0.8367], ["O", 0.6664, 0.029, 0.474], ["O", 0.0805, 0.9848, 0.5878], ["O", 0.4692, 0.4696, 0.5372], ["O", 0.356, 0.1938, 0.6017], ["H", 0.1246, 0.9723, 0.2378], ["H", 0.8585, 0.1911, 0.2758], ["H", 0.0265, 0.5785, 0.2976], ["H", 0.3851, 0.2651, 0.2321], ["H", 0.4225, 0.3686, 0.9261], ["H", 0.6963, 0.2488, 0.8921], ["H", 0.8796, 0.4891, 0.8927], ["H", 0.9551, 0.9045, 0.8796]]}, "definitions": "The barrier for holes is the channel's valence edge less the insulator's, and that for electrons is the insulator's conduction edge less the channel's. By our own rule, the glass's valence edge passes over one filled level for every 20 anions, which in oxides usually puts it 0.2 to 0.7 eV under the highest, and with nitrogen can put it further. Its conduction edge passes over up to as many empty levels that are spread over fewer than ten atoms.", "run_times": ["r²SCAN and HSE06 on the channel in our DFT code, 2 runs (3 to 12 atoms): 24 to 45 s each on 16 vCPUs (AMD EPYC, Intel Xeon).", "melt, quench and vibrations of the glass with PET-MAD, 6 runs (125 atoms): 1,840 to 2,189 s each on 4 vCPUs (Intel Xeon).", "r²SCAN relaxation of the glass in our DFT code, 6 runs (125 atoms): 111 to 282 s each on 16 vCPUs (AMD EPYC, Intel Xeon).", "levels of the glass in our DFT code, once with HSE06 and twice with dielectric-dependent PBE0, 6 runs (125 atoms): 141 to 354 s each on 16 vCPUs (AMD EPYC, Intel Xeon).", "melt and quench of the film with PET-MAD, 16 runs (157 atoms): 1,715 to 5,771 s each on 4 vCPUs (AMD EPYC).", "relaxation of the sheet on the film with PET-MAD and D3, 16 runs (193 atoms): 597 to 921 s each on 4 vCPUs (AMD EPYC).", "r²SCAN+rVV10 relaxation of the stack in our DFT code, 16 runs (193 atoms): 70 to 779 s each on 16 vCPUs (AMD EPYC, Intel Xeon)."]}